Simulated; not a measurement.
{"formula": "Ca2GaTaO6", "space_group": "C2/m", "property": "Bader charges", "method": {"name": "r²SCAN, with Bader's analysis of the density", "program": "our DFT code", "known_error": "In our tests on over 100 crystals, our DFT code's and VASP's mean charges of an element differed by 0.01 e in the median, and by about 0.3 e at most, in perchlorates, where our DFT code's match a calculation with all the electrons."}, "notes": ["A Bader charge is not an oxidation state: in a salt it's usually smaller, and in an alloy it also counts how the atoms share the space.", "Our own script averages the atoms' charges, and gives any maximum of the density on a bond between two like atoms of a non-metal or metalloid to those atoms.", "The values leave out spin–orbit coupling.", "The remaining notes are on the crystal's structure and ground state.", "In a wide-gap oxide of Ti, V, Nb, Ta, Mo or W, the gap in r²SCAN is typically 0 to 15% below the measured edge of absorption, by our tests."], "values": {"mean_charges_e": {"Ca": 1.61, "Ga": 2.04, "Ta": 2.99, "O": -1.38}, "mean_basin_volumes_Å3": {"Ca": 11.7, "Ga": 6.7, "Ta": 8.7, "O": 12.8}}, "structure": {"cell": {"a": 9.424, "b": 5.478, "c": 5.473, "beta": 125.26}, "sites": [["Ca", "4i", 0.251, 0, 0.7656], ["Ga", "2a", 0, 0, 0], ["Ta", "2d", 0, 0.5, 0.5], ["O", "4i", 0.2507, 0, 0.341], ["O", "8j", 0.049, 0.2492, 0.7993]], "relaxed_in": "r²SCAN", "starting_structure": "a calculated one, made by putting other elements into a structure from the Materials Project or the Crystallography Open Database and relaxing it with the learned potential PET-OMat"}, "ground_state": {"method": "r²SCAN", "program": "our DFT code", "energy_above_hull_meV_per_atom": 15, "magnetic_order": "none"}, "notes_on_the_results": {"notes": ["The remaining notes are on the crystal's structure and ground state.", "The crystal lies 15 meV per atom above another structure of this formula, one from our own calculations in space group P2_1/c."]}, "run_times": {"this_property": ["Our DFT code, r²SCAN single point with Bader charges (10 atoms, 7×7×7 k-mesh): 18 s on 4 vCPUs (AMD EPYC)."]}}